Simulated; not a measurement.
{"formula": "AgGa3Sn", "space_group": "P2_1/m", "property": "relaxed structure and formation energy", "method": {"name": "r²SCAN", "program": "dft", "known_error": "On alloys and other crystals with few anions or none in our tests, it missed measured formation enthalpies by 0.05 eV per atom and volumes by 1.5% on average. Its competing phases and elements may have used any of our builds. Put on one zero, their energies agreed within 0.13 meV per atom in nine of ten, but about one magnetic run in fifty ended in another state."}, "notes": ["The values with spin–orbit coupling rest on a further run, with no atom moved. All the others leave it out.", "The hull is built from a list of measured and predicted phases of these elements, in the same method. Most of those were relaxed by a learned potential and then loosely by DFT, which in a few left the potential's cell as it was.", "In our tests the cohesive energies of 22 transition metals missed by 0.4 eV per atom on average, and a compound carries its elements' errors in proportion.", "The states at the Fermi level are averaged over about 0.1 eV.", "A label such as Ga1 counts that element's sites, in the structure's order.", "The formation energy is relative to fcc Ag, α-Ga and grey Sn.", "Our list of phases has no other structure of this formula, so none was compared.", "r²SCAN puts grey tin, the reference for Sn, about 0.1 eV per atom too far below white tin, the metal (against the real difference in Mehl et al., arXiv:2010.07168). So a metal's formation energy can be about 0.1 eV too high for each Sn atom, as our fit to measured intermetallics also finds, with a wide scatter. That changes its energy above the hull only where elemental Sn is a competing phase."], "caution": "Some of these results are doubtful; see the notes after them.", "values": {"formation_energy_eV_per_atom": 0.092, "energy_above_hull_meV_per_atom": 96, "cohesive_energy_eV_per_atom": 2.84, "band_gap_eV": 0.0, "states_at_fermi_level_per_eV_per_atom": 0.4, "unenhanced_sommerfeld_coefficient_mJ_per_K2_per_mol_of_atoms": 0.93, "density_g_per_cm3": 7.04, "volume_Å3_per_atom": 20.56, "magnetic_order": "none", "formation_energy_with_spin_orbit_eV_per_atom": 0.092, "band_gap_with_spin_orbit_eV": 0.0, "states_at_fermi_level_with_spin_orbit_per_eV_per_atom": 0.39, "dimensions_of_bonding": 3, "is_polar": false, "nearest_neighbours_Å": {"Ga–Ga": 2.54, "Ag–Ga": 2.73, "Ga–Sn": 2.75}, "neighbours": {"Ag": "6 Ga (2 at 2.73, 2 at 2.76 and 2 at 2.80 Å), 2 Ag at 2.85 Å and 2 Sn at 2.94 Å", "Ga1": "4 Ga (1 at 2.54, 1 at 2.56 and 2 at 2.85 Å), 2 Ag at 2.76 Å and 1 Sn at 3.43 Å", "Ga2": "2 Ga at 2.54 and 2.74 Å, 2 Ag at 2.80 Å and 3 Sn (1 at 2.82 and 2 at 2.93 Å)", "Ga3": "4 Ga (1 at 2.56, 1 at 2.74 and 2 at 2.85 Å), 2 Ag at 2.73 Å and 1 Sn at 2.75 Å", "Sn": "5 Ga (4 at 2.75 to 2.93 and 1 at 3.43 Å), 2 Ag at 2.94 Å and 2 Sn at 3.57 Å"}, "lowest_mixture_of_other_formulas": [{"formula": "Ga", "share_of_atoms": 0.533}, {"formula": "Ag3Ga", "space_group": "R3", "share_of_atoms": 0.267, "formation_energy_eV_per_atom": -0.014, "structure_is_by_analogy": true}, {"formula": "Sn", "share_of_atoms": 0.2}], "energy_above_that_mixture_meV_per_atom": 96}, "structure": {"cell": {"a": 6.553, "b": 5.702, "c": 6.318, "beta": 119.42}, "sites": [["Ag", "2a", 0, 0, 0], ["Ga", "2e", 0.285, 0.25, 0.4162], ["Ga", "2e", 0.2064, 0.25, 0.7723], ["Ga", "2e", 0.7296, 0.25, 0.5856], ["Sn", "2e", 0.6837, 0.25, 0.129]], "relaxed_in": "r²SCAN", "before_relaxation": {"source": "a calculated one from the Alexandria database", "space_group": "P2_1/m", "cell": {"a": 6.248, "b": 5.423, "c": 6.617, "beta": 108.19}, "sites": [["Ag", "2a", 0, 0, 0], ["Ga", "2e", 0.2427, 0.25, 0.3947], ["Ga", "2e", 0.3495, 0.25, 0.9168], ["Ga", "2e", 0.6562, 0.25, 0.7035], ["Sn", "2e", 0.7457, 0.25, 0.2961]]}}, "notes_on_the_results": {"notes": ["DFT reaches this structure both by itself and after a learned potential has taken the relaxation's first steps. No distortion of lower symmetry was looked for, except any that an order of spins or orbitals brings, so the crystal may be unstable against one.", "The crystal's relaxation moved far from the starting structure.", "No moments survive from a start with parallel spins."]}, "run_times": {"relaxation_and_ground_state": ["The learned potential PET-MAD, first guess at the structure, which DFT may not use (10 atoms): 13 s on 4 vCPUs (AMD EPYC).", "r²SCAN single point, 3 runs (10 atoms): from 10 s (48 k-points, spin-polarised) to 17 s (162 k-points, light settings) on 4 vCPUs, summing to 41 s.", "r²SCAN single point, 2 runs (10 atoms): 10 s (162 k-points, spin-polarised, light settings) and 12 s (490 k-points) on 16 vCPUs (Intel Xeon).", "r²SCAN relaxation, 5 runs (10 atoms): from 13 s (72 k-points, 5 steps) to 41 s (192 k-points, 10 steps) on 16 vCPUs, summing to 2.2 min.", "r²SCAN single point with band energies (10 atoms, 252 k-points, bands at 280 k-points): 39 s on 16 vCPUs (Intel Xeon).", "r²SCAN single point with density of states (10 atoms, 96 k-points, 768-point k-mesh for the density of states): 8 s on 16 vCPUs (AMD EPYC).", "r²SCAN+SOC single point with density of states (10 atoms, 96 k-points, 768-point k-mesh for the density of states): 75 s on 16 vCPUs (Intel Xeon).", "Together these used 77 vCPU-minutes."]}}